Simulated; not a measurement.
{"step": "AlH(CH3)I* → AlH(CH3)* + I*", "face": "η₂-CuAl(001)", "about": "Part of a network of reactions for the thermal atomic layer deposition of CuAl on itself. The slab was cut from the crystal at rev-vdW-DF2's lattice (a = 12.064, b = 4.085, c = 6.914 Å), and is 11.3 Å thick, with its lowest 70% of atoms held and Al and Cu outermost. That cell is monoclinic, with β = 124.9°. In rev-vdW-DF2 it had the lowest surface energy of 43 endings of 6 low-index faces that aren't polar, each in its smallest cell, at chemical potentials midway between those of the film's equilibria with its two neighbouring solids. In rev-vdW-DF2's tests of this slab with Cl, CO and an adatom, a finer k-mesh than the energies' moved an energy of adsorption by up to 0.02 eV (1.6%), a wider cell (where the site was the same) by 0.01 eV (1.1%), and more held layers by 0.05 eV (3.6%), where the percentages are of those energies' mean size. The film is taken to be this form of the crystal, though it may grow in another, or be amorphous.", "method": "Plane-wave PAW DFT in our DFT code. rev-vdW-DF2 made the structures and vibrations, from starts that learned potentials proposed, and r²SCAN+rVV10, optB88-vdW and RPBE are single points on those structures. optB88-vdW is close kin to rev-vdW-DF2, so their agreement shows little, and RPBE has no dispersion, so it binds large fragments too weakly. A star marks what is adsorbed. Each fragment is alone in its cell on a clean face, where a film that grows is crowded and rough. Energies are electronic, with no zero-point energy unless they say so. The slab is Al60Cu55, with its lowest 80 atoms held, in a cell of 1.23 nm² by 30 Å, with a dipole correction. Its k-mesh is 2×2 shifted for structures and 3×3 shifted for energies, which are extrapolated from a Gaussian smearing of 0.2 eV. Each energy had a search for lower electronic states. rev-vdW-DF2's also tested for a magnet, and the other methods have spin only where it found one. Wavenumbers are with the slab held still, so by the reduced mass the stretch of a bond to one of its atoms is too low, by up to about half where that atom is much the lighter. Reactants and products are each at their lowest found, and apart, from runs that aren't among those timed here. Free molecules and solids were relaxed in rev-vdW-DF2 too, in cells and meshes of their own, and each method has one cutoff for them and the slab. Atoms count as bonded within 1.22 times the sum of their covalent radii plus 0.1 Å, and hollows of different stacking aren't told apart.", "search": "The learned potential PET-MAD began 18 scans and 40 guesses with the bonds half made, and refined the lowest, which it also tried at 24 other places. Another learned potential climbed from 32 copies of the lowest tops. DFT tried 4 of the lowest paths, and a lower one may exist. Moves between sites and conformers are taken to be faster than the step. One calculator jumped between all these structures, which is the likely cause of any warning on its trajectory's energy.", "known_errors": ["Against 15 barriers of small molecules on Ru, Rh, Ir and NiAl, derived from measurements (three are those of functionals that match molecular beams, one of them RPBE), the mean absolute error was 0.41 eV (46% of the mean size) in rev-vdW-DF2, 0.50 (55%) in r²SCAN+rVV10, 0.35 (39%) in optB88-vdW and 0.16 (18%) in RPBE. On average rev-vdW-DF2 put the 7 from the gas 0.56 eV (77%) too low, the 5 splittings on the surface 0.29 eV (31%) too low and the 3 recombinations 0.28 eV (22%) too high. In rev-vdW-DF2, 29 differences between them of over 0.2 eV (0.87 on average) were 58% off, and 86% had the right sign. So rev-vdW-DF2 missed our pass mark (0.2 eV and 25%, with differences under 50% off and 85% right in sign). RPBE met it. Trends between faces are barely tested. No measured case had a halogen, a precursor or a large ligand, or was on Mo or a silicide.", "In all 26 whole reactions that were checked against tabulated enthalpies (of metal halides, carbonyls and RuO₄), all four methods put the way from the gaseous precursor to the film too far uphill, by a mean 1.6 to 1.9 eV a molecule (47% to 57% of the mean size). Their spread doesn't show this error, and how it's shared among the steps is unknown.", "A random 162 steps were searched again on PET-MAD alone, about three times as hard and from another seed. In rev-vdW-DF2 its top was over 0.1 eV lower (about 14% of a typical barrier) in 24, and that much higher in 11. Only 10 of the lower ones were converged saddles that lead to the products, and those were at most 0.5 eV lower.", "As a test of the program alone, VASP made r²SCAN+rVV10 single points on the same structures for 1099 steps of smaller fragments without spin. Its barriers differed from our DFT code's by a mean 0.004 eV (0.6% of their mean size), and by at most 0.03."], "outcome": "The top is a saddle that was converged on DFT's forces, with a negative curvature along its mode. DFT relaxations from its two sides gave the structures before and after it. Those could stop at 0.05 eV/Å, so either may be a shelf and no true minimum.", "top_above_the_reactants_eV": {"rev-vdW-DF2": 0.23, "r²SCAN+rVV10": 0.36, "optB88-vdW": 0.18, "RPBE": 0.23, "range": "0.18 eV, 72% of their mean size (0.18 eV without RPBE)"}, "top_above_the_free_molecule_eV": {"rev-vdW-DF2": -1.96, "r²SCAN+rVV10": -1.99, "optB88-vdW": -2.06, "RPBE": -1.21, "range": "0.85 eV, 47% of their mean size (0.10 eV without RPBE)", "signs": "agree"}, "reaction_energy_eV": {"rev-vdW-DF2": -0.08, "r²SCAN+rVV10": 0.04, "optB88-vdW": -0.11, "RPBE": -0.12, "range": "0.16 eV, of values near zero (0.15 eV without RPBE)", "signs": "differ"}, "rates": {"about": "By transition-state theory, at kT/h over the highest in free energy of the top and the two sides, with no tunnelling, diffusion or count of equivalent paths. Where two fragments meet, a constant is per site, and is to be multiplied by both coverages. The adsorbate's atoms vibrate harmonically on a rigid slab, with imaginary modes and those under 50 cm⁻¹ raised to that, which understates the entropy of what is loosely bound.", "°C": [200, 300, 400], "forward": {"rev-vdW-DF2_zero_point_change_to_the_top_eV": -0.01, "rev-vdW-DF2_prefactor_over_the_top_at_300_°C_per_s": "8.2e+12", "log10_rate_constant_per_s": {"rev-vdW-DF2": [10.6, 11.0, 11.3], "r²SCAN+rVV10": [9.2, 9.9, 10.3], "optB88-vdW": [11.1, 11.4, 11.7], "RPBE": [10.5, 11.0, 11.3], "range": [1.9, 1.5, 1.4], "range_without_RPBE": [1.9, 1.5, 1.4]}}, "backward": {"rev-vdW-DF2_zero_point_change_to_the_top_eV": 0.0, "rev-vdW-DF2_prefactor_over_the_top_at_300_°C_per_s": "2.7e+12", "log10_rate_constant_per_s": {"rev-vdW-DF2": [9.1, 9.7, 10.1], "r²SCAN+rVV10": [9.0, 9.6, 10.1], "optB88-vdW": [9.3, 9.9, 10.3], "RPBE": [8.7, 9.3, 9.8], "range": [0.6, 0.6, 0.5], "range_without_RPBE": [0.3, 0.3, 0.2]}}, "from_the_gas": {"about": "Of an ideal gas that is trapped at every collision, and then either leaves or takes this step, on 15 sites a nm².", "collisions_per_site_and_s_at_10_Pa": [6200.0, 5600.0, 5200.0], "log10_chance_per_collision": {"rev-vdW-DF2": [0.0, 0.0, 0.0], "r²SCAN+rVV10": [0.0, 0.0, 0.0], "optB88-vdW": [0.0, 0.0, 0.0], "RPBE": [0.0, 0.0, 0.0], "range": [0.0, 0.0, 0.0], "range_without_RPBE": [0.0, 0.0, 0.0]}}}, "in_rev-vdW-DF2": {"apart": {"AlH(CH3)I*": "Al to 1 Al and 1 Cu; H to 1 Al; I to 1 Al", "AlH(CH3)*": "Al to 3 Al and 1 Cu; H to 1 Al", "I*": "I to 2 Al"}, "along_the_path": {"before": {"eV_against_the_top_on_the_structures_mesh": -0.16, "parting_Al1–I7_Å": 2.75, "bonded": "Al to 2 Al; H to 1 Al; I to 1 Al"}, "top": {"eV_against_the_top_on_the_structures_mesh": 0.0, "parting_Al1–I7_Å": 3.31, "bonded": "Al to 2 Al; H to 1 Al; I to 1 Al"}, "after": {"eV_against_the_top_on_the_structures_mesh": -0.21, "parting_Al1–I7_Å": 4.45, "bonded": "Al to 3 Al and 2 Cu; H to 1 Al; I to 1 Al"}}, "at_the_top": {"bonds_to_the_slab_Å": {"Al1–Al(s)": [2.52, 3.01], "H6–Al(s)": [1.73], "I7–Al(s)": [2.68]}, "own_bonds_Å": {"Al1–C2": 1.97, "C2–H3": 1.1, "C2–H4": 1.1, "C2–H5": 1.1, "Al1–H6": 1.72}, "bader_charge_e": "not given, as its basins were doubtful", "work_function_eV": {"clean": 4.09, "with_it": 4.46}, "largest_move_of_a_slab_atom_Å": 0.41, "wavenumbers_cm-1": "97i 30 36 62 77 91 110 143 232 498 617 629 645 1050 1162 1393 1397 1561 2937 3018 3021", "structure_Å": "Al1 0.00 0.00 1.94; C2 -0.84 -0.11 3.72; H3 -1.84 0.35 3.72; H4 -0.94 -1.16 4.03; H5 -0.22 0.41 4.46; H6 0.26 1.68 1.65; I7 3.22 -0.13 2.70; Al(s) 0.57 2.27 0.05; Al(s) 0.82 -1.46 0.06; Al(s) 4.01 0.19 0.17"}}, "notes": ["No barrier was sought between the gas and its adsorbed state."], "run_times": ["a search for a fragment's poses with the learned potential PET-MAD (122 atoms): 690 s on 16 vCPUs (AMD EPYC).", "a search for a step's saddles with the learned potential PET-MAD (122 atoms): 1,591 s on 16 vCPUs (AMD EPYC).", "rev-vdW-DF2 search for a saddle and its ends in our DFT code, with the learned potential PET-MAD choosing the steps, 2 runs (122 atoms): 1,128 to 1,304 s each on 16 vCPUs (AMD EPYC, Intel Xeon).", "rev-vdW-DF2 relaxation of a slab in our DFT code (115 atoms): 109 s on 16 vCPUs (Intel Xeon).", "rev-vdW-DF2 single point on a slab in our DFT code, with a search for lower electronic states, 3 runs (115 to 122 atoms): 36 to 1,176 s each on 16 vCPUs (AMD EPYC, Intel Xeon).", "r²SCAN+rVV10 single point on a slab in our DFT code, with a search for lower electronic states, 2 runs (115 to 122 atoms): 228 to 336 s each on 16 vCPUs (AMD EPYC).", "optB88-vdW single point on a slab in our DFT code, with a search for lower electronic states, 2 runs (115 to 122 atoms): 77 to 135 s each on 16 vCPUs (AMD EPYC, Intel Xeon).", "RPBE single point on a slab in our DFT code, with a search for lower electronic states, 2 runs (115 to 122 atoms): 64 to 85 s each on 16 vCPUs (AMD EPYC).", "searches for saddles and their ends with a learned potential, and not DFT (122 atoms): 27 s on one shared H100.", "rev-vdW-DF2 force constants of an adsorbate by finite differences in our DFT code, 2 runs (122 atoms): 768 to 804 s each on 16 vCPUs (Intel Xeon)."]}